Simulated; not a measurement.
{"step": "In–O + H₂O → In–OH + H–O", "site": "one of the stack's own In–O bonds", "place": "3.3 Å into the amorphous InGaZnO₄ from interface 2, amorphous InGaZnO₄ over amorphous Al₂O₃", "stack": "amorphous Al₂O₃ on amorphous InGaZnO₄", "series": ["the reactions of one bond (at In22–O77, one of the stack's own In–O bonds) in a stack of amorphous Al₂O₃ on amorphous InGaZnO₄, by the reagent"], "model": "The clean cell has 270 atoms and is 11.0 × 11.0 Å in the plane. It repeats 14 Å of amorphous InGaZnO₄ and 11 Å of amorphous Al₂O₃, with no vacuum. The periodic stack has 14 Å of amorphous InGaZnO₄ and 11 Å of amorphous Al₂O₃, with two abrupt interfaces and no hydrogen. Both glasses were melted and quenched together, with walls to keep their cations from mixing, on the learned potential NEP89, and then annealed on the learned potential PET-MAD, while a restraint kept the layers from polarising along the normal. This one was chosen from 8 that r²SCAN relaxed, by their energies, gaps, built-in fields and odd coordinations. r²SCAN aged it by keeping whichever of 630 local disturbances lowered it, and relaxed its atoms and its period at a fixed area. The disorder of so small a cell leaves a built-in field of about 0.4 V/nm in the amorphous InGaZnO₄, in r²SCAN. It is one model of many possible local structures.", "method": "Plane-wave PAW DFT in our DFT code, with waves that fade out about a cutoff of 510 eV and end at 561, the one k-point (¼, ¼, ¼) and 0.01 eV of Gaussian smearing. A model of springs sketched routes for this step, with its possible partners and the sides from which they meet. A learned potential followed those, and proposed 4 routes. The meta-GGA r²SCAN took a single point at each one's top, and relaxed the ends of each, with all atoms free in a fixed lattice. It ran a climbing-image nudged elastic band of five inner images on 2 of them, and the one with about the lowest top is given, with a preference for the named bonds and for low ends. The screened hybrid HSE06 then relaxed that route's ends and band again. The values in the double range-separated hybrid HISS are single points on HSE06's structures. The values in r²SCAN+rVV10 and the GGA RPBE are single points on r²SCAN's structures. The periodic images of each stage's fitted dipole are removed by this study's own model of layered dielectrics. Every functional's start, top and end were solved with a search for lower electronic states. This is one step at one site of one model, and another mechanism can be lower. The energies have no vibrations, tunnelling or temperature.", "known_errors": "Against 10 measured activation energies of H₂'s reaction with dangling bonds and of the H's loss, with zero-point terms, HSE06 was 0.35 eV off on average (16% of their size). That missed our marks, but beat predicting no change between like cases. The others' mean misses were: HISS 0.36 eV (17%), r²SCAN 0.39 eV (18%). At the Si and Ge of a channel, its barriers counted from H₂ in the gas were on average 0.33 eV too low (21%), and its energies to free an H atom 0.48 eV too high (18%). Some of the measured barriers count from H₂ dissolved in the oxide, which could move that first error by 0.1 eV (6%) either way. Those are all in Si, SiGe, SiC or SiO₂, and no other material's, passivant's or step's energy was checked. In 162 cases drawn at random, a wider search from another seed found a top over 0.1 eV lower in r²SCAN for 11, by up to 1.05 eV (65% of its barrier). In 124 cases, VASP's r²SCAN barrier on the same structures differed by 0.01 eV on average (0.9%).", "notes": ["In HSE06 and r²SCAN an atom over 5 Å away moves by over 0.4 Å between the ends, so the energies may include a change in the stack itself.", "In r²SCAN another route's end, with the products placed otherwise, lies 0.35 eV under this one's, so the barrier from there is that much higher.", "The two paths differ in whether O82–Al149, In22–O65 and O82–Al176 change, so some of the functionals' spread may come from that."], "conventions": "The reaction energy is the end's less the start's. Each is this route's own local minimum, with the reactants or the products side by side, and their lowest form can lie well under it. Atoms keep their numbers in the clean stack, but for added ones and the site's own H, which follow those, and z runs across the layers. Each near atom is given in one periodic image, so a bond may cross the cell's edge. An IAO charge is an atom's charge in our DFT code's intrinsic atomic orbitals.", "bonds_in_HSE06": {"broken": ["In21–O72", "In22–O77", "In24–O248", "In39–O117", "O82–Al149", "O271–H273"], "formed": ["In22–O65", "In22–O271", "In24–O231", "In39–O72", "O77–H273", "O82–Al176"]}, "barrier_eV": {"HSE06": 0.51, "HISS": 0.5, "r²SCAN": 0.56, "r²SCAN+rVV10": 0.57, "RPBE": 0.61}, "reverse_barrier_eV": {"HSE06": 0.05, "HISS": 0.09, "r²SCAN": 0.03, "r²SCAN+rVV10": 0.03, "RPBE": 0.0}, "reaction_energy_eV": {"HSE06": 0.46, "HISS": 0.41, "r²SCAN": 0.53, "r²SCAN+rVV10": 0.54, "RPBE": 0.61}, "eV over the neutral site alone and H₂O in the gas": {"start": {"HSE06": -0.04, "HISS": -0.13, "r²SCAN": -0.39, "r²SCAN+rVV10": -0.68, "RPBE": 0.55}, "top": {"HSE06": 0.46, "HISS": 0.37, "r²SCAN": 0.17, "r²SCAN+rVV10": -0.11, "RPBE": 1.16}, "end": {"HSE06": 0.42, "HISS": 0.27, "r²SCAN": 0.14, "r²SCAN+rVV10": -0.14, "RPBE": 1.16}}, "agreement_of_the_functionals": {"spread_of_the_barrier": "0.11 eV, or 22% of HSE06's barrier", "all_give_the_reaction_energy_one_sign": true}, "paths": {"HSE06": {"distance_along_it_angstrom": [0.0, 0.97, 1.87, 2.67, 3.63, 4.54, 5.23], "uncorrected_energy_eV": [0.0, 0.09, 0.06, 0.05, 0.21, 0.5, 0.46], "lengths_angstrom": {"In21–O72": [2.35, 2.4, 2.71, 2.86, 2.87, 2.89, 2.9], "In22–O65": [2.79, 2.69, 2.49, 2.38, 2.33, 2.32, 2.36], "In22–O77": [2.25, 2.25, 2.27, 2.31, 2.44, 2.66, 2.85], "In22–O271": [3.45, 3.38, 3.31, 3.34, 3.09, 2.72, 2.39], "In24–O231": [3.36, 2.7, 2.52, 2.49, 2.39, 2.29, 2.24], "In24–O248": [2.31, 3.15, 3.38, 3.39, 3.39, 3.38, 3.33], "In39–O72": [3.11, 3.1, 2.48, 2.31, 2.29, 2.28, 2.28], "In39–O117": [2.38, 2.35, 2.94, 3.15, 3.17, 3.18, 3.19], "O77–H273": [2.2, 2.25, 2.28, 2.07, 1.61, 1.13, 1.01], "O82–Al149": [2.05, 2.04, 2.11, 2.54, 2.55, 2.56, 2.57], "O82–Al176": [2.65, 2.66, 2.59, 2.17, 2.15, 2.14, 2.14], "O271–H273": [0.96, 0.96, 0.96, 0.96, 0.99, 1.27, 1.5]}}, "r²SCAN": {"distance_along_it_angstrom": [0.0, 0.67, 1.55, 2.34, 3.22, 3.98, 4.55], "uncorrected_energy_eV": [0.0, 0.08, 0.08, 0.14, 0.34, 0.57, 0.54], "lengths_angstrom": {"In21–O72": [2.35, 2.38, 2.63, 2.68, 2.72, 2.74, 2.75], "In22–O77": [2.24, 2.26, 2.27, 2.34, 2.47, 2.65, 2.81], "In22–O271": [3.37, 3.33, 3.27, 3.29, 2.99, 2.67, 2.4], "In24–O231": [3.29, 2.82, 2.51, 2.48, 2.39, 2.3, 2.26], "In24–O248": [2.33, 2.9, 3.32, 3.29, 3.31, 3.3, 3.27], "In39–O72": [3.08, 3.06, 2.53, 2.42, 2.38, 2.37, 2.36], "In39–O117": [2.36, 2.37, 2.88, 2.99, 3.02, 3.03, 3.05], "O77–H273": [2.29, 2.31, 2.34, 1.91, 1.57, 1.14, 1.02], "O271–H273": [0.97, 0.97, 0.97, 0.97, 1.01, 1.28, 1.49]}}}, "hydrogen's_vibrations_in_r²SCAN": {"moving_atoms_with_all_others_held": ["H273"], "harmonic_modes_per_cm": {"start": [682, 995, 3599], "top": [611, 1261, 1590], "end": [1000, 1361, 2482]}, "note": "The top's unstable mode needs atoms that are held here, so it isn't among these, and the top's zero-point term keeps a mode too many.", "zero_point_energy_to_add_eV": {"barrier": {"H": -0.112, "D": -0.08}, "reverse_barrier": {"H": -0.086, "D": -0.061}, "reaction_energy": {"H": -0.027, "D": -0.019}}}, "rates": {"about": "Estimates as (kT/h) exp(−barrier/kT), with any zero-point term above, and with no entropy or tunnelling. They are for atoms that already lie as at that end, so the supply of a reactant isn't in them. A barrier under 0.15 eV has none, nor has a path with no top between its ends, or an end that is held or that lies over a dip. The isotope ratio is from the harmonic partition functions of the modes above. An error of 0.1 eV is a factor of 18 at 125 °C, and of 6 at 400 °C.", "forward at 125 °C": {"log10_per_second": {"HSE06": 7.9, "HISS": 8.0, "r²SCAN": 7.2, "r²SCAN+rVV10": 7.1, "RPBE": 6.6}, "spread_in_decades": 1.4, "rate_over_that_with_D_for_every_moving_H": 2.6}, "forward at 400 °C": {"log10_per_second": {"HSE06": 10.2, "HISS": 10.2, "r²SCAN": 9.8, "r²SCAN+rVV10": 9.7, "RPBE": 9.4}, "spread_in_decades": 0.8, "rate_over_that_with_D_for_every_moving_H": 1.7}}, "electrons_in_HSE06": {"gap of amorphous InGaZnO₄, eV": 2.62, "start": {"iao_charges": {"O271": -0.69, "H272": 0.37, "H273": 0.38, "In22": 1.22, "O77": -0.85}}, "top": {"iao_charges": {"O271": -0.76, "H272": 0.37, "H273": 0.35, "In22": 1.23, "O77": -0.81}}, "end": {"iao_charges": {"O271": -0.77, "H272": 0.36, "H273": 0.36, "In22": 1.22, "O77": -0.77}}}, "ends_in_HSE06": {"start": [{"atom": "O271", "bonds_angstrom": {"H273": 0.963, "H272": 1.033, "In34": 2.239}, "bond_angles_degrees": [101.9, 106.8, 107.5]}, {"atom": "H272", "bonds_angstrom": {"O271": 1.033}}, {"atom": "H273", "bonds_angstrom": {"O271": 0.963}}, {"atom": "In22", "bonds_angstrom": {"O231": 2.058, "O203": 2.081, "O131": 2.133, "O64": 2.186, "O77": 2.247}}, {"atom": "O77", "bonds_angstrom": {"Ga15": 1.839, "In28": 2.178, "In22": 2.247}, "bond_angles_degrees": [99.8, 104.8, 147.9]}], "end": [{"atom": "O271", "bonds_angstrom": {"H272": 0.964, "In34": 2.156, "In22": 2.387}, "bond_angles_degrees": [102.0, 108.2, 112.8]}, {"atom": "H272", "bonds_angstrom": {"O271": 0.964}}, {"atom": "H273", "bonds_angstrom": {"O77": 1.012}}, {"atom": "In22", "bonds_angstrom": {"O203": 2.082, "O231": 2.1, "O131": 2.144, "O64": 2.151, "O65": 2.361, "O271": 2.387}}, {"atom": "O77", "bonds_angstrom": {"H273": 1.012, "Ga15": 1.856, "In28": 2.164}, "bond_angles_degrees": [86.2, 113.8, 120.8]}]}, "near_atoms_in_HSE06_angstrom": {"start": {"H273": [-1.04, -0.54, -0.26], "O77": [0.63, 0.88, -0.09], "O271": [-1.01, -1.5, -0.21], "H272": [-1.67, -1.85, -0.93], "In28": [1.23, -0.58, -1.6], "In22": [-0.66, 1.36, 1.68], "O114": [-0.55, -0.1, -2.55], "O76": [1.65, -2.14, -0.19], "Ga15": [2.2, 1.68, 0.44], "O203": [0.67, 0.51, 3.03], "O65": [-2.41, 1.66, -0.47], "Zn46": [-1.28, 1.64, -2.11], "In34": [-2.04, -2.1, 1.69], "O231": [-2.17, -0.01, 1.91], "O63": [3.27, 0.12, 0.8], "O67": [-0.25, -2.63, 2.49], "O131": [-1.01, 3.39, 1.13], "Zn48": [0.28, -3.81, 0.16], "O100": [1.92, 2.85, 1.83], "Al181": [-1.59, -1.35, -3.24], "O135": [-2.42, -2.35, -2.06], "In21": [0.62, -1.36, 4.03], "O88": [3.18, 2.35, -0.96], "Ga19": [-2.35, 3.46, -0.14], "O128": [0.89, 4.09, -1.07], "O256": [-3.78, -1.85, 0.4], "O121": [-1.74, -4.11, 0.1], "O64": [-1.39, 2.44, 3.43], "Ga5": [-2.48, -4.34, -1.64], "In32": [-4.59, -2.04, -1.6], "In24": [-4.23, -1.26, 4.26], "O72": [2.02, -0.68, 5.8], "O248": [4.66, -1.94, 4.91], "In39": [1.23, 1.63, 7.73], "O117": [1.93, 2.45, 9.85], "Al176": [3.98, -5.27, -9.69], "Al149": [2.9, 5.43, 11.39], "O82": [3.51, -5.32, -12.3]}, "top, those over 0.1 Å from the start": {"H273": [0.0, 0.0, 0.0], "O77": [0.68, 0.85, -0.32], "O271": [-0.89, -0.89, 0.11], "H272": [-1.36, -0.88, -0.73], "In28": [1.3, -0.62, -1.82], "In22": [-1.07, 1.35, 1.63], "O203": [0.46, 0.52, 2.74], "O65": [-2.35, 1.64, -0.28], "In34": [-2.05, -2.15, 1.41], "O231": [-2.49, -0.1, 2.19], "O67": [-0.25, -2.7, 2.26], "In21": [0.4, -1.35, 3.78], "O256": [-3.9, -1.85, 0.41], "O64": [-1.54, 2.48, 3.38], "In24": [-3.63, -0.95, 3.98], "O72": [1.92, -0.42, 6.06], "O248": [4.29, -1.91, 5.0], "In39": [1.24, 1.36, 7.32], "O117": [1.98, 2.58, 10.15], "Al176": [3.96, -5.27, -9.85], "Al149": [2.84, 5.42, 11.24], "O82": [3.55, -5.31, -11.95]}, "end, those over 0.1 Å from the start": {"H273": [0.27, 0.23, 0.05], "O77": [0.82, 0.93, -0.42], "O271": [-0.89, -0.69, 0.29], "H272": [-1.29, -0.6, -0.58], "In28": [1.32, -0.62, -1.85], "In22": [-1.13, 1.28, 1.62], "O76": [1.6, -2.09, -0.29], "Ga15": [2.3, 1.68, 0.41], "O203": [0.45, 0.51, 2.73], "O65": [-2.42, 1.63, -0.33], "In34": [-2.05, -2.13, 1.41], "O231": [-2.58, -0.11, 2.25], "O67": [-0.26, -2.72, 2.24], "In21": [0.39, -1.35, 3.78], "O256": [-3.9, -1.85, 0.41], "O64": [-1.57, 2.46, 3.36], "In24": [-3.69, -0.97, 3.99], "O72": [1.9, -0.43, 6.07], "O248": [4.28, -1.91, 5.0], "In39": [1.22, 1.35, 7.31], "O117": [1.98, 2.58, 10.15], "Al176": [3.96, -5.26, -9.85], "Al149": [2.84, 5.42, 11.24], "O82": [3.55, -5.31, -11.95]}}, "other_routes_in_r²SCAN": ["Its top lies 0.18 eV over the given one's."], "run_times": ["r²SCAN relaxation in our DFT code (270 atoms): 71 s on 16 vCPUs (AMD EPYC).", "r²SCAN single point with a search for lower states in our DFT code, 4 runs (270 to 273 atoms): 135 to 194 s each on 16 vCPUs (AMD EPYC, Intel Xeon).", "sketches of the reaction's routes from a model of springs: 6 s on 2 vCPUs (AMD EPYC).", "searches for saddles and their ends with a learned potential, and not DFT (273 atoms): 35 s on one shared H100.", "r²SCAN single point in our DFT code, 4 runs (273 atoms): 59 to 135 s each on 16 vCPUs (AMD EPYC, Intel Xeon).", "r²SCAN relaxation of a reaction's end in our DFT code, 8 runs (273 atoms): 106 to 338 s each on 16 vCPUs (AMD EPYC, Intel Xeon).", "r²SCAN elastic band in our DFT code, 2 runs (273 atoms): 916 to 947 s each on 16 vCPUs (AMD EPYC).", "HSE06 relaxation in our DFT code (270 atoms): 19 s on one H200.", "HSE06 single point with a search for lower states in our DFT code, 4 runs (270 to 273 atoms): 35 to 44 s each on one H200.", "HSE06 relaxation of a reaction's end in our DFT code, 2 runs (273 atoms): 18 to 19 s each on one H200.", "HSE06 elastic band in our DFT code (273 atoms): 114 s on one H200.", "HISS single point with a search for lower states in our DFT code, 3 runs (273 atoms): 54 to 88 s each on one H200.", "HISS single point with a search for lower states in our DFT code (270 atoms): 63 s on one H100.", "RPBE single point with a search for lower states in our DFT code, 4 runs (270 to 273 atoms): 80 to 214 s each on 16 vCPUs (AMD EPYC, Intel Xeon).", "r²SCAN+rVV10 single point with a search for lower states in our DFT code, 4 runs (270 to 273 atoms): 106 to 460 s each on 16 vCPUs (AMD EPYC, Intel Xeon).", "r²SCAN displacements of hydrogen in our DFT code, 3 runs (273 atoms): 140 to 367 s each on 16 vCPUs (AMD EPYC, Intel Xeon)."]}